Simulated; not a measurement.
{"formula": "Cu6ZnSn", "space_group": "P-6m2", "property": "Mössbauer parameters", "of": {"nucleus": "119Sn"}, "method": {"name": "r²SCAN", "program": "dft", "known_error": "In our tests its isomer shifts missed 27 measured ones by 0.12 mm/s on average, and its splittings were typically a quarter off, and too large for tin(II)."}, "notes": ["The parameters are for atoms at rest. Velocities are for the γ ray of 23.87 keV. The splitting has the sign of eQVzz, for the excited level's tabulated quadrupole moment Q of −132 mb (Stone, IAEA, INDC(NDS)-0833, 2021).", "The isomer shift is against CaSnO₃ or SnO₂, from the density at the nucleus by a straight line that is fitted to the measured shifts of 27 sites. How well it ranks similar crystals hasn't been tested.", "Spin–orbit coupling is left out, which can move the gradients at and beside Sn. In our tests it moved some heavy elements' by next to nothing, and Bi's in Bi₂Se₃ by over half.", "The remaining notes are on the crystal's structure and ground state.", "r²SCAN puts grey tin, the reference for Sn, about 0.1 eV per atom too far below white tin, the metal (against the real difference in Mehl et al., arXiv:2010.07168). So a metal's formation energy can be about 0.1 eV too high for each Sn atom, as our fit to measured intermetallics also finds, with a wide scatter. That changes its energy above the hull only where elemental Sn is a competing phase."], "caution": "Some of these results are doubtful; see the notes after them.", "structure": {"cell": {"a": 5.293, "c": 4.274}, "sites": [["Cu", "3j", 0.5084, 0.4916, 0], ["Cu", "3k", 0.8323, 0.1677, 0.5], ["Zn", "1a", 0, 0, 0], ["Sn", "1d", "1/3", "2/3", 0.5]], "relaxed_in": "r²SCAN", "starting_structure": "a calculated one from the Alexandria database"}, "values": {"sites": {"Sn": {"isomer_shift_mm_per_s": 1.45, "quadrupole_splitting_mm_per_s": 0.01}}}, "ground_state": {"method": "r²SCAN", "program": "dft", "energy_above_hull_meV_per_atom": 36, "magnetic_order": "none"}, "notes_on_the_results": {"notes": ["At Sn, a coarser mesh of k-points changes the quadrupole splitting by 0.01 mm/s.", "So its gradient, in 10²¹ V/m², isn't given as a value: Vzz = −0.099 along c and η = 0.", "By Löwdin's projections, Sn's valence shell holds 1.50 s and 3.55 p electrons, of which the p orbital along the axis of Vzz holds 1.22 electrons, and the two across it 1.17 each on average. These counts move charge from anions to cations, so they compare only between sites with like neighbours, and to about 0.03 electron. In our tests an imbalance of under 0.2 electron followed the gradient poorly. In a few test crystals an s electron was worth about +3.6 mm/s of shift, and a p electron −0.4."]}, "run_times": {"this_property": ["r²SCAN single point with electric field gradients (8 atoms, 4,864 k-points): 54 s on 16 vCPUs (Intel Xeon).", "r²SCAN single point with electric field gradients (8 atoms, 2,160 k-points): 80 s on 4 vCPUs (Intel Xeon).", "r²SCAN single point (8 atoms, 1,200 k-points): 61 s on 4 vCPUs (Intel Xeon).", "Together these used 24 vCPU-minutes."]}}